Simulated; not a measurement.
{"formula": "Bi3O4F", "space_group": "R-3m", "property": "electric field gradients and quadrupole couplings", "method": {"name": "r²SCAN", "program": "dft", "known_error": "In our tests on 74 crystals, 83 quadrupole couplings of various elements lay typically 10% from the measured ones, and within 25% four times in five, though small ones can be far off."}, "notes": ["The gradients are for atoms at rest. Vzz is the tensor's principal value of largest size. A coupling is the size of eQVzz/h, for the isotope's tabulated quadrupole moment Q (Stone, IAEA, INDC(NDS)-0833, 2021, and for Bi arXiv:2503.19488). A site's number counts its element's sites in the structure's order. The gradients are calculated with harder PAW data than usual, which can change the gradients at elements other than Bi by about a tenth.", "Spin–orbit coupling is left out, which can move the gradients at and beside Bi. In our tests it moved some heavy elements' by next to nothing, and Bi's in Bi₂Se₃ by over half.", "The remaining notes are on the crystal's structure and ground state.", "With spin–orbit coupling a gap in r²SCAN is usually too narrow, so it needn't be nearer the real one than the gap without."], "caution": "The crystal's structure or ground state is in some doubt; see the notes after the results.", "structure": {"cell": {"a": 3.927, "c": 28.247}, "sites": [["Bi", "3a", 0, 0, 0], ["Bi", "6c", 0, 0, 0.2249], ["O", "6c", 0, 0, 0.0931], ["O", "6c", 0, 0, 0.3], ["F", "3b", 0, 0, 0.5]], "relaxed_in": "r²SCAN", "starting_structure": "a calculated one from the Alexandria database"}, "values": {"sites": {"Bi1": {"Vzz_1e21_V_per_m2": 8.45, "asymmetry": 0.0, "Vzz_axis": "along c (towards a neighbouring O)", "isotope": "209Bi", "quadrupole_coupling_size_MHz": 86.2, "highest_NQR_line_MHz": 14.4}, "Bi2": {"Vzz_1e21_V_per_m2": -50.0, "asymmetry": 0.0, "Vzz_axis": "along c (towards a neighbouring O)", "isotope": "209Bi", "quadrupole_coupling_size_MHz": 510, "highest_NQR_line_MHz": 85.0}, "O1": {"Vzz_1e21_V_per_m2": -5.19, "asymmetry": 0.0, "isotope": "17O", "quadrupole_coupling_size_MHz": 3.22, "highest_NQR_line_MHz": 0.965}, "O2": {"Vzz_1e21_V_per_m2": 4.14, "asymmetry": 0.0, "isotope": "17O", "quadrupole_coupling_size_MHz": 2.56, "highest_NQR_line_MHz": 0.768}, "F": {"Vzz_1e21_V_per_m2": 1.52, "asymmetry": 0.0}}}, "ground_state": {"method": "r²SCAN", "program": "dft", "energy_above_hull_meV_per_atom": 32, "magnetic_order": "none"}, "notes_on_the_results": {"notes": ["By Löwdin's projections, Bi1's p orbital along the axis of Vzz holds 0.51 electrons, and the two across it 0.52 each on average; Bi2's p orbital along the axis of Vzz holds 0.61 electrons, and the two across it 0.52 each on average. These counts move charge from anions to cations, so they compare only between sites with like neighbours, and to about 0.03 electron. In our tests an imbalance of under 0.2 electron followed the gradient poorly.", "The remaining notes are on the crystal's structure and ground state.", "Another structure of this formula, one from the Materials Project in space group P2/c, lies 18 meV per atom below the crystal.", "Without spin–orbit coupling, a wide gap in r²SCAN of an oxide of Bi is typically within about 10% of the measured edge of absorption."]}, "run_times": {"this_property": ["r²SCAN single point with electric field gradients (8 atoms, 392 k-points, 800 eV cutoff): 21 s on 4 vCPUs (AMD EPYC).", "r²SCAN single point (8 atoms, 392 k-points): 10 s on 4 vCPUs (AMD EPYC).", "Together these used 2.1 vCPU-minutes."]}}